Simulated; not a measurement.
{"formula": "MgV2Pt9", "space_group": "P4/mmm", "property": "electric field gradients and quadrupole couplings", "method": {"name": "r²SCAN", "program": "dft", "known_error": "These runs use the DFT code's usual PAW data, as the ground state did."}, "notes": ["The gradients are for atoms at rest. Vzz is the tensor's principal value of largest size. A coupling is the size of eQVzz/h, for the isotope's tabulated quadrupole moment Q (Stone, IAEA, INDC(NDS)-0833, 2021). A site's number counts its element's sites in the structure's order.", "Spin–orbit coupling is left out, which can move the gradients at and beside Pt. In our tests it moved some heavy elements' by next to nothing, and Bi's in Bi₂Se₃ by over half.", "The gradients are those of the magnetic state, whose order, uneven filling of the orbitals or slight distortion can give a site a gradient or an asymmetry that the structure's symmetry forbids. Where it makes a site's atoms differ, the largest is given. An NQR line leaves out the hyperfine field of that order, which would split it.", "The remaining notes are on the crystal's structure and ground state.", "r²SCAN can give a metal moments that are too large, or that the real one lacks, and can choose the wrong order."], "caution": "Some of these results are doubtful; see the notes after them.", "structure": {"cell": {"a": 3.895, "c": 11.767}, "sites": [["Mg", "1a", 0, 0, 0], ["V", "2g", 0, 0, 0.3292], ["Pt", "1c", 0.5, 0.5, 0], ["Pt", "2e", 0, 0.5, 0.5], ["Pt", "2h", 0.5, 0.5, 0.3354], ["Pt", "4i", 0, 0.5, 0.1718]], "relaxed_in": "r²SCAN", "starting_structure": "a calculated one from the Alexandria database"}, "values": {"sites": {"Mg": {"Vzz_1e21_V_per_m2": 0.26, "asymmetry": 0.0, "isotope": "25Mg", "quadrupole_coupling_size_MHz": 1.24, "highest_NQR_line_MHz": 0.373}, "V": {"Vzz_1e21_V_per_m2": -2.95, "asymmetry": 0.0, "isotope": "51V", "quadrupole_coupling_size_MHz": 3.71, "highest_NQR_line_MHz": 0.796}, "Pt1": {"Vzz_1e21_V_per_m2": -5.43, "asymmetry": 0.0, "Vzz_axis": "along c"}, "Pt2": {"Vzz_1e21_V_per_m2": -4.34, "asymmetry": 0.15, "Vzz_axis": "at right angles to c"}, "Pt3": {"Vzz_1e21_V_per_m2": -7.01, "asymmetry": 0.0, "Vzz_axis": "along c"}, "Pt4": {"Vzz_1e21_V_per_m2": -7.19, "asymmetry": 0.23, "Vzz_axis": "at right angles to c"}}}, "ground_state": {"method": "r²SCAN", "program": "dft", "energy_above_hull_meV_per_atom": 0, "magnetic_order": "antiferromagnetic"}, "notes_on_the_results": {"notes": ["By Löwdin's projections in the DFT code, Pt1's d orbitals hold 9.14 electrons, and dxy + dx²−y² − (dxz + dyz)/2 − dz² is +0.16, with z along the axis of Vzz; Pt3's d orbitals hold 8.94 electrons, and dxy + dx²−y² − (dxz + dyz)/2 − dz² is +0.01, with z along the axis of Vzz; Pt4's d orbitals hold 9.00 electrons, and dxy + dx²−y² − (dxz + dyz)/2 − dz² is +0.07, with z along the axis of Vzz. These counts move charge from anions to cations, so they compare only between sites with like neighbours, and to about 0.03 electron. A positive imbalance makes Vzz more positive, but uneven p orbitals, which aren't counted, often outweigh it.", "The gradient at Pt1, Pt2, Pt3 and Pt4 is what is left of large parts that cancel.", "At Mg and V, a coarser mesh of k-points may change the gradient by up to a quarter, or by 0.04 × 10²¹ V/m² where it is small.", "We haven't compared a gradient at Pt1, Pt2, Pt3 and Pt4 with measurement, so the known error doesn't cover it."]}, "run_times": {"this_property": ["r²SCAN single point with electric field gradients (12 atoms, 1,024 k-points, spin-polarised): 96 s on 16 vCPUs (Intel Xeon).", "r²SCAN single point with electric field gradients on a coarser k-mesh as a check (12 atoms, 486 k-points, spin-polarised): 2.4 min on 4 vCPUs (Intel Xeon).", "r²SCAN single point (12 atoms, 486 k-points, spin-polarised): 54 s on 16 vCPUs (AMD EPYC).", "Together these used 50 vCPU-minutes."]}}